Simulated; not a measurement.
{"formula": "CaAgScTe3", "space_group": "Cmcm", "property": "band gap", "method": {"name": "HSE06, without phonons or spin–orbit coupling, but for the values that name the coupling", "program": "dft", "known_error": "In our tests on 80 compounds of Cu or Ag, HSE06 missed the measured gap by 0.35 eV on average, and was usually too narrow."}, "notes": ["The change that spin–orbit coupling makes to the gap is from HSE06 made self-consistent with it.", "Coordinates of k are in the reciprocal axes of the conventional cell."], "values": {"band_gap_eV": 1.06, "gap_type": "indirect", "valence_top_at": "Γ", "conduction_bottom_at": "zone-boundary point k = (0, 1, 0)", "least_direct_gap_eV": 1.24, "least_direct_gap_at": "zone-boundary point k = (0, 1, 0)", "band_gap_with_spin_orbit_eV": 0.78, "least_direct_gap_with_spin_orbit_eV": 0.99}, "structure": {"cell": {"a": 4.217, "b": 14.166, "c": 11.05}, "sites": [["Ag", "4c", 0, 0.4716, 0.25], ["Ca", "4c", 0, 0.7677, 0.25], ["Sc", "4a", 0, 0, 0], ["Te", "4c", 0, 0.0969, 0.25], ["Te", "8f", 0, 0.3582, 0.0509]], "relaxed_in": "r²SCAN+rVV10", "starting_structure": "a calculated one from the Open Quantum Materials Database"}, "ground_state": {"method": "r²SCAN+rVV10", "program": "dft", "energy_above_hull_meV_per_atom": 61, "band_gap_eV": 0.65, "band_gap_with_spin_orbit_eV": 0.4, "magnetic_order": "none"}, "run_times": {"this_property": ["HSE06 single point with band energies (12 atoms, 81 k-points, bands at 5 k-points): 37 s on 16 vCPUs (AMD EPYC).", "HSE06 single point, 2 runs (12 atoms): 12 s (12 k-points) and 33 s (81 k-points) on 16 vCPUs (AMD EPYC).", "HSE06+SOC single point (12 atoms, 12 k-points): 52 s on 16 vCPUs (AMD EPYC).", "Together these used 36 vCPU-minutes."]}}